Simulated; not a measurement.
{"formula": "LaAgSn2", "space_group": "Cmcm", "property": "relaxed structure and formation energy", "method": {"name": "r²SCAN", "program": "dft", "known_error": "On alloys and other crystals with few anions or none in our tests, it missed measured formation enthalpies by 0.05 eV per atom and volumes by 1.5% on average. Its competing phases and elements may have used any of our builds. Put on one zero, their energies agreed within 0.13 meV per atom in nine of ten, but about one magnetic run in fifty ended in another state."}, "notes": ["A learned potential took the relaxation's first steps, and DFT finished it. No distortion of lower symmetry was looked for, except any that an order of spins or orbitals brings, so the crystal may be unstable against one.", "The values with spin–orbit coupling rest on a further run, with no atom moved. All the others leave it out.", "The hull is built from a list of measured and predicted phases of these elements, in the same method. Most of those were relaxed by a learned potential and then loosely by DFT, which in a few left the potential's cell as it was.", "In our tests the cohesive energies of 22 transition metals missed by 0.4 eV per atom on average, and a compound carries its elements' errors in proportion.", "The states at the Fermi level are averaged over about 0.1 eV.", "A label such as Sn1 counts that element's sites, in the structure's order.", "The formation energy is relative to double hcp La, fcc Ag and grey Sn.", "r²SCAN puts grey tin, the reference for Sn, about 0.1 eV per atom too far below white tin, the metal (against the real difference in Mehl et al., arXiv:2010.07168). So a metal's formation energy can be about 0.1 eV too high for each Sn atom, as our fit to measured intermetallics also finds, with a wide scatter. That changes its energy above the hull only where elemental Sn is a competing phase."], "structure": {"cell": {"a": 4.532, "b": 19.639, "c": 4.802}, "sites": [["La", "4c", 0, 0.1025, 0.25], ["Ag", "4c", 0, 0.3292, 0.25], ["Sn", "4c", 0, 0.4635, 0.25], ["Sn", "4c", 0, 0.7467, 0.25]], "relaxed_in": "r²SCAN", "before_relaxation": {"source": "a calculated one from the Alexandria database", "space_group": "Cmcm", "cell": {"a": 4.45, "b": 19.931, "c": 4.859}, "sites": [["La", "4c", 0, 0.1016, 0.25], ["Ag", "4c", 0, 0.3307, 0.25], ["Sn", "4c", 0, 0.4639, 0.25], ["Sn", "4c", 0, 0.7446, 0.25]]}}, "values": {"formation_energy_eV_per_atom": -0.533, "energy_above_hull_meV_per_atom": 51, "cohesive_energy_eV_per_atom": 3.86, "band_gap_eV": 0.0, "states_at_fermi_level_per_eV_per_atom": 0.33, "unenhanced_sommerfeld_coefficient_mJ_per_K2_per_mol_of_atoms": 0.79, "density_g_per_cm3": 7.52, "volume_Å3_per_atom": 26.71, "magnetic_order": "none", "formation_energy_with_spin_orbit_eV_per_atom": -0.534, "band_gap_with_spin_orbit_eV": 0.0, "states_at_fermi_level_with_spin_orbit_per_eV_per_atom": 0.33, "dimensions_of_bonding": 3, "is_polar": false, "nearest_neighbours_Å": {"Ag–Sn": 2.64, "La–Sn": 3.55}, "neighbours": {"La": "10 Sn (6 at 3.55, 2 at 3.63 and 2 at 3.81 Å) and 4 Ag at 3.56 Å", "Ag": "5 Sn (1 at 2.64, 2 at 2.79 and 2 at 2.83 Å) and 4 La at 3.56 Å", "Sn1": "1 Ag at 2.64 Å, 2 Sn at 2.80 Å and 6 La at 3.55 Å", "Sn2": "4 Ag (2 at 2.79 and 2 at 2.83 Å), 4 Sn at 3.30 Å and 4 La (2 at 3.63 and 2 at 3.81 Å) [distorted cuboctahedron]"}, "lowest_mixture_of_other_formulas": [{"formula": "La3Ag4Sn4", "space_group": "Immm", "share_of_atoms": 0.474, "formation_energy_eV_per_atom": -0.645, "structure_is_from": "the Materials Project"}, {"formula": "La2Ag3Sn6", "space_group": "Cmcm", "share_of_atoms": 0.284, "formation_energy_eV_per_atom": -0.433, "structure_is_by_analogy": true}, {"formula": "La2Sn5", "space_group": "Cmmm", "share_of_atoms": 0.241, "formation_energy_eV_per_atom": -0.641, "structure_is_from": "the Materials Project"}], "energy_above_that_mixture_meV_per_atom": 51}, "notes_on_the_results": {"notes": ["Another structure of this formula, one built by analogy with a form of LaAgSi₂, in space group Cmcm too but with its atoms arranged differently, lies 39 meV per atom above the crystal.", "No lower state came from starting with parallel or opposed spins."]}, "run_times": {"relaxation_and_ground_state": ["The learned potential PET-MAD, first guess at the structure, which DFT may not use (8 atoms): 9 s on 4 vCPUs (AMD EPYC).", "r²SCAN single point, 8 runs (8 atoms): from 10 s (160 k-points, light settings) to 27 s (160 k-points, spin-polarised, light settings) on 4 vCPUs (Intel Xeon), summing to 2.5 min.", "r²SCAN single point, 4 runs (16 atoms, spin-polarised, light settings): from 13 s (80 k-points) to 45 s (120 k-points) on 16 vCPUs (Intel Xeon), summing to 89 s.", "r²SCAN relaxation, 2 runs (8 atoms): 17 s (216 k-points, 7 steps) and 33 s (450 k-points, 5 steps) on 16 vCPUs (Intel Xeon).", "r²SCAN single point with band energies (8 atoms, 216 k-points, bands at 214 k-points): 9 s on 16 vCPUs (AMD EPYC).", "r²SCAN single point with density of states (8 atoms, 100 k-points, 800-point k-mesh for the density of states): 11 s on 16 vCPUs (Intel Xeon).", "r²SCAN+SOC single point with density of states (8 atoms, 100 k-points, 800-point k-mesh for the density of states): 22 s on 16 vCPUs (Intel Xeon).", "Together these used 59 vCPU-minutes."]}}